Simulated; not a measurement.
{"formula": "NdSBr", "space_group": "P2_1/c", "property": "Bader charges", "method": {"name": "r²SCAN+rVV10, with Bader's analysis of the density", "program": "our DFT code", "known_error": "In our tests on ten compounds of lanthanides with 4f in the core, our DFT code's charge on the lanthanide was 0.03 to 0.08 e higher than VASP's, and no other element's differed by more."}, "notes": ["A Bader charge is not an oxidation state: in a salt it's usually smaller, and in an alloy it also counts how the atoms share the space.", "Our own script averages the atoms' charges, and gives any maximum of the density on a bond between two like atoms of a non-metal or metalloid to those atoms.", "The remaining notes are on the crystal's structure and ground state.", "Nd is calculated as trivalent, with its 4f electrons held in the core, so their moment and levels are left out. Its PAW file is pslibrary's, regenerated with an added f projector that was set by agreement with VASP.", "The gap in r²SCAN+rVV10 is usually too narrow, but the 4f levels that are left out, above all Pr's and Tb's, can really lie inside a wide gap, and make the real one narrower still."], "values": {"mean_charges_e": {"Nd": 2.0, "S": -1.27, "Br": -0.73}, "mean_basin_volumes_Å3": {"Nd": 19.3, "S": 29.2, "Br": 35.6}}, "structure": {"cell": {"a": 6.948, "b": 7.085, "c": 6.921, "beta": 99.15}, "sites": [["Nd", "4e", 0.1824, 0.036, 0.289], ["S", "4e", 0.0553, 0.7402, 0.5076], ["Br", "4e", 0.4137, 0.1126, 0.7154]], "relaxed_in": "r²SCAN+rVV10", "starting_structure": "a measured one from the Crystallography Open Database"}, "ground_state": {"method": "r²SCAN+rVV10", "program": "our DFT code", "energy_above_hull_meV_per_atom": 0, "magnetic_order_without_4f_moments": "none"}, "run_times": {"this_property": ["Our DFT code, r²SCAN+rVV10 single point with Bader charges (12 atoms, 126 k-points): 11 s on 16 vCPUs (AMD EPYC)."]}}